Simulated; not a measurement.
{"formula": "W2MoSe6", "space_group": "P-6m2", "property": "point defect", "of": {"defect": "W on Mo's site"}, "method": {"name": "DD-RSH-CAM supercell at one k-point, with the atoms held where r²SCAN+rVV10 left them after a search in PBEsol, and corrected for its size", "program": "VASP 6.6.1, with our DFT code for the band gap and the permittivities, and pydefect 0.10.1 for the correction"}, "notes": ["Charges from +2 to −2 were calculated, in a supercell of 81 atoms whose images lie 9.9 Å apart. There, at one mean-value k-point, away from Γ, VASP relaxed 14 defect structures with PBEsol, and then, with r²SCAN+rVV10, the best at each charge that the defect held. A relaxation stops, often at its first step in the second functional, once it is predicted to gain under 4 meV more in the first or 8 meV in the second, and that gain is counted. One that runs out of steps may have up to 50 meV left. The size correction (after Kumagai and Oba) uses a static permittivity of 5.6 to 14.7 by axis.", "Where W has a partly filled d or f shell, its levels are less sure, since its structures and spins come from semilocal functionals, and a hybrid too can misplace such a shell.", "Each charge's spin was chosen at a k-point that splits degenerate levels, and in PBEsol unless another came close there, so a higher one may be the true one. An electron that might trap itself beside it wasn't sought. Only the nearest neighbours are listed, so longer bonds may be left out.", "The remaining notes are on the crystal's structure and ground state.", "The gap in r²SCAN+rVV10 is typically 20 to 30% too narrow, by our tests."], "structure": {"cell": {"a": 3.301, "c": 20.302}, "sites": [["W", "2g", 0, 0, 0.3232], ["Mo", "1c", "1/3", "2/3", 0], ["Se", "2g", 0, 0, 0.0817], ["Se", "2h", "1/3", "2/3", 0.2412], ["Se", "2h", "1/3", "2/3", 0.4052]], "relaxed_in": "r²SCAN+rVV10", "starting_structure": "a calculated one from the Alexandria database"}, "values": {"host_band_gap_eV": 1.55, "stable_charges": [0], "transition_levels": []}, "ground_state": {"method": "r²SCAN+rVV10", "program": "our DFT code", "energy_above_hull_meV_per_atom": 11, "magnetic_order": "none"}, "notes_on_the_results": {"notes": ["VASP then ran DD-RSH-CAM on one of the defect's structures and on the perfect cell, with the atoms held. Those are the states that were stable in r²SCAN or might become so, with any other spin that lay lowest in PBEsol but that neither of the two could hold, and the hybrid hasn't tested any other charge. The valence-band top is the perfect cell's highest level, moved by r²SCAN's step from its k-point to the true top, and the gap of 1.5 eV is DD-RSH-CAM's by our DFT code. These values leave out spin–orbit coupling, which narrows the ground state's gap by 0.08 eV. DD-RSH-CAM's share of exact exchange falls from 100% at short range to 9% at long range, which is the inverse of the crystal's electronic permittivity, and is half way between at 0.4 Å. Where a band edge is made of d levels whose shell isn't full, DD-RSH-CAM's gap can be far too wide: by 1 to 3 eV in the monoxides from MnO to NiO (Liu et al., 2020, J. Phys.: Condens. Matter 32, 015502). In our tests it is 0.7 eV too wide in TiO₂, whose shell is empty, and in LiCoO₂, whose cobalt has no moment, it is 6.5 eV where HSE06 gives 4.2.", "The defect is neutral at every Fermi level, with no level found in the gap. No positive state was found to be stable in the gap. No negative state was found to be stable in the gap.", "Counting from the valence-band top, the study from r²SCAN+rVV10's energies, in HSE06's gap of 1.5 eV, has no level in the gap.", "At a charge of 0, it has 6 Se at 2.53 Å, where Mo had 6 Se at 2.53 Å.", "The remaining notes are on the crystal's structure and ground state.", "The crystal lies 11 meV per atom above another structure of this formula, one from our own calculations in space group Cmcm."], "on_the_method": {"known_error": "This sort of defect wasn't checked systematically, but donors' levels deeper than 0.1 eV were 0.4 eV from measured ones on average, and anion vacancies' 0.2 eV."}}, "run_times": {"this_property": ["Our DFT code, r²SCAN DFPT permittivity and Born charges with their ground state (9 atoms, 200 k-points, further k-points of its own for the field's response): 32 s on 16 vCPUs (AMD EPYC).", "Our DFT code, RPA@r²SCAN dielectric matrix at one q-point with its ground state (9 atoms, 9 k-points, 799 empty bands, 150 eV screening cutoff): 41 s on 16 vCPUs (Intel Xeon).", "Our DFT code, DD-RSH-CAM single point (9 atoms, 128 k-points): 56 s on 16 vCPUs (Intel Xeon).", "Our DFT code, DD-RSH-CAM's screened stand-in single point with band energies (9 atoms, 128 k-points, bands at 3 k-points): 97 s on 16 vCPUs (Intel Xeon).", "Our DFT code, r²SCAN single point, 2 runs (9 atoms): 13 s (98 k-points) and 17 s (242 k-points) on 4 vCPUs (AMD EPYC).", "Our DFT code, r²SCAN single point with band energies, 2 runs (9 atoms, 98 k-points): 18 s (bands at 23 k-points) and 23 s (bands at 47 k-points) on 4 vCPUs (AMD EPYC).", "Our DFT code, HSE06 single point with band energies (9 atoms, 128 k-points, bands at 3 k-points): 95 s on 16 vCPUs (Intel Xeon).", "Our DFT code, r²SCAN single point with band energies (9 atoms, 162 k-points, bands at 4 k-points): 18 s on 4 vCPUs (Intel Xeon).", "Our DFT code, r²SCAN DFPT Γ-point phonons, permittivity and Born charges with their ground state (9 atoms, 200 k-points, further k-points of its own for the field's response): 99 s on 16 vCPUs (Intel Xeon).", "pydefect, finite-size charge corrections, 11 runs: 2 to 3 s each on 4 vCPUs (Intel Xeon), summing to 24 s.", "Its runs, timed or not, include those on the perfect crystal, and the semilocal search for the defect's structures."]}}